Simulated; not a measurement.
{"formula": "C20H39N5O7", "space_group": "P1", "property": "band gap", "method": {"name": "HSE06, without phonons or spin–orbit coupling, but for the values that name the coupling", "program": "dft", "known_error": "In our tests on crystals of molecules or rare-gas atoms, HSE06's gap was 2 to 4.6 eV narrower than our G₀W₀'s and 3.8 narrower than one measured band gap, though 0.3 above one edge of absorption."}, "notes": ["Coordinates of k are in the reciprocal axes of the conventional cell."], "structure": {"cell": {"a": 5.729, "b": 6.677, "c": 15.087, "alpha": 98.5, "beta": 93.67, "gamma": 95.67}, "sites": [["C", "1a", 0, 0, 0], ["C", "1a", 0.0175, 0.0143, 0.6445], ["C", "1a", 0.0768, 0.6648, 0.8071], ["C", "1a", 0.0438, 0.2592, 0.1321], ["C", "1a", 0.1726, 0.042, 0.8285], ["C", "1a", 0.2037, 0.6947, 0.5272], ["C", "1a", 0.1341, 0.4695, 0.1138], ["C", "1a", 0.2952, 0.5132, 0.3789], ["C", "1a", 0.3292, 0.7824, 0.6191], ["C", "1a", 0.3525, 0.0191, 0.7577], ["C", "1a", 0.4614, 0.9605, 0.2845], ["C", "1a", 0.4938, 0.2216, 0.7527], ["C", "1a", 0.7017, 0.7241, 0.9184], ["C", "1a", 0.6953, 0.0831, 0.3189], ["C", "1a", 0.6859, 0.2258, 0.0257], ["C", "1a", 0.8181, 0.0116, 0.4006], ["C", "1a", 0.8662, 0.9118, 0.9092], ["C", "1a", 0.8981, 0.8923, 0.2013], ["C", "1a", 0.8991, 0.2673, 0.2145], ["C", "1a", 0.9938, 0.5415, 0.5352], ["H", "1a", 0.0499, 0.4152, 0.5667], ["H", "1a", -0.021, -0.0085, 0.5721], ["H", "1a", -0.0682, 0.5933, 0.7584], ["H", "1a", 0.0508, 0.9042, 0.1628], ["H", "1a", -0.0097, 0.5595, 0.1018], ["H", "1a", 0.1482, 0.8152, 0.4915], ["H", "1a", 0.1921, 0.3666, 0.3773], ["H", "1a", 0.1928, 0.1733, 0.1423], ["H", "1a", 0.2391, 0.6638, 0.7738], ["H", "1a", 0.1875, 0.619, 0.3521], ["H", "1a", 0.2335, 0.454, 0.0542], ["H", "1a", 0.2479, 0.5527, 0.1708], ["H", "1a", 0.271, 0.1595, 0.4896], ["H", "1a", 0.3301, -0.018, 0.333], ["H", "1a", 0.3806, 0.335, 0.7363], ["H", "1a", 0.447, 0.4942, 0.3395], ["H", "1a", 0.4401, 0.4784, 0.5038], ["H", "1a", 0.3979, 0.01, 0.2224], ["H", "1a", 0.4729, 0.9109, 0.7746], ["H", "1a", 0.4814, 0.7986, 0.2693], ["H", "1a", 0.5226, 0.7083, 0.4715], ["H", "1a", 0.5921, 0.281, 0.817], ["H", "1a", 0.5286, 0.1246, 0.5057], ["H", "1a", 0.6159, 0.2002, 0.7005], ["H", "1a", 0.5405, 0.1058, 0.007], ["H", "1a", 0.5621, 0.7686, 0.9609], ["H", "1a", 0.6191, 0.6493, 0.8532], ["H", "1a", 0.6367, 0.3289, 0.0828], ["H", "1a", 0.6668, 0.2413, 0.342], ["H", "1a", 0.7109, 0.3118, 0.9701], ["H", "1a", 0.7646, 0.0273, 0.8867], ["H", "1a", 0.7968, 0.615, 0.9492], ["H", "1a", 0.7476, 0.8186, 0.1555], ["H", "1a", 0.9298, 0.794, 0.2513], ["H", "1a", 0.8662, 0.6151, 0.5758], ["H", "1a", 0.867, 0.9442, 0.6742], ["H", "1a", 0.9063, 0.4805, 0.4689], ["H", "1a", 1.0927, 0.5733, 0.8609], ["H", "1a", 1.0402, 0.1778, 0.6689], ["O", "1a", 0.0367, 0.0493, 0.4128], ["O", "1a", 0.146, 0.2113, 0.8693], ["O", "1a", 0.1847, 0.9344, 0.0226], ["O", "1a", 0.4173, 0.2216, 0.5243], ["O", "1a", 0.5096, 0.713, 0.6445], ["O", "1a", 0.6882, 0.9285, 0.4527], ["O", "1a", 0.8318, 0.4292, 0.249], ["N", "1a", 0.0399, 0.8727, 0.8433], ["N", "1a", 0.2319, 0.93, 0.6701], ["N", "1a", 0.3836, 0.5972, 0.4731], ["N", "1a", 0.8499, 0.09, 0.2461], ["N", "1a", 0.9017, 0.1446, 0.0533]], "relaxed_in": "r²SCAN+rVV10", "starting_structure": "a measured one from the Crystallography Open Database"}, "values": {"band_gap_eV": 5.92, "gap_type": "direct", "valence_top_at": "zone-boundary point k = (0, 0.5, −0.5)", "conduction_bottom_at": "zone-boundary point k = (0, 0.5, −0.5)", "least_direct_gap_eV": 5.92, "band_gap_with_spin_orbit_eV": 5.92}, "ground_state": {"method": "r²SCAN+rVV10", "program": "dft", "energy_above_hull_meV_per_atom": 129, "band_gap_eV": 4.78, "magnetic_order": "none"}, "notes_on_the_results": {"notes": ["Spin–orbit coupling doesn't change the gap in r²SCAN on this structure, and so is taken not to change HSE06's.", "The remaining notes are on the crystal's structure and ground state.", "Its volume ends 7% smaller than in the measured structure from which it began. The calculation leaves out thermal and zero-point expansion."]}, "run_times": {"this_property": ["HSE06 single point with band energies (71 atoms, 12 k-points, bands at 8 k-points): 58 s on 16 vCPUs (AMD EPYC).", "r²SCAN single point, 2 runs (71 atoms): 12 s (18 k-points) and 40 s (72 k-points) on 16 vCPUs (AMD EPYC).", "r²SCAN single point with band energies, 2 runs (71 atoms, 18 k-points): 28 s (bands at 31 k-points) and 50 s (bands at 82 k-points) on 16 vCPUs (AMD EPYC).", "r²SCAN+SOC single point with band energies (71 atoms, 18 k-points, with a search for the band edges over many further k-points): 1.8 min on 16 vCPUs (AMD EPYC).", "Together these used 78 vCPU-minutes.", "Of these, the runs added for a study of the band edges with spin–orbit coupling (methods run: r²SCAN, r²SCAN+SOC) used 63 vCPU-minutes.", "A calculation may also rest on runs that weren't added for it."]}}